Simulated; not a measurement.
{"series": "Al(hfac)Cl* → AlCl* + hfac* (hfac is hexafluoroacetylacetonate, C5HO2F6), on the clean faces of conductors", "what_changes": "the face", "about": "These values are gathered from the members' own records, and the series may have further members that aren't given here. A pair of members is compared in the methods that have both. The methods disagree on it if two put it in opposite orders, each by more than any stated margin, and it's otherwise too close to tell if one is within that margin. Signs are counted likewise. A percentage is null where the mean size is within the margin. Agreement between methods doesn't show that they're right.", "quantities": [{"quantity": "the reaction's energy, in eV", "methods_and_checks": ["Plane-wave PAW DFT. rev-vdW-DF2 made the structures and vibrations, from starts that learned potentials proposed, and r²SCAN+rVV10, optB88-vdW and RPBE are single points on those structures. optB88-vdW is close kin to rev-vdW-DF2, so their agreement shows little, and RPBE has no dispersion, so it binds large fragments too weakly. A star marks what is adsorbed. Each fragment is alone in its cell on a clean face, where a film that grows is crowded and rough. Energies are electronic, with no zero-point energy unless they say so. Against 9 binding energies of H, O and small molecules on Ru, Rh and Ir, derived from measurements, the mean absolute error was 0.33 eV (29% of the mean size) in rev-vdW-DF2, 0.49 (43%) in r²SCAN+rVV10, 0.33 (29%) in optB88-vdW and 0.29 (25%) in RPBE. In rev-vdW-DF2, all of them were too strong. RPBE's error is mostly that of NH₃ and two alkanes, which it binds too weakly or not at all. In rev-vdW-DF2, 7 differences between them of over 0.2 eV (0.61 on average) were 25% off, and 100% had the right sign. So rev-vdW-DF2 missed our pass mark (0.2 eV and 25%, with differences under 50% off and 85% right in sign). Trends between faces are barely tested. No measured case had a halogen, a precursor or a large ligand, or was on Mo or a compound. In all 26 whole reactions that were checked against tabulated enthalpies (of metal halides, carbonyls and RuO₄), all four methods put the way from the gaseous precursor to the film too far uphill, by a mean 1.6 to 1.9 eV a molecule (47% to 57% of the mean size). Their spread doesn't show this error, and how it's shared among the steps is unknown."], "members": [{"member": "η₂-CuAl(001)", "rev-vdW-DF2": 1.02, "r²SCAN+rVV10": 1.39, "optB88-vdW": 0.98, "RPBE": 0.9}, {"member": "θ-CuAl₂(001)", "note": "hfac* moves an atom of the slab by 0.89 Å, so it doesn't simply lie on the face as that was cut.", "rev-vdW-DF2": 0.3, "r²SCAN+rVV10": 0.57, "optB88-vdW": 0.27, "RPBE": 0.45}, {"member": "θ-CuAl₂(101)", "note": "hfac* moves an atom of the slab by 0.81 Å, so it doesn't simply lie on the face as that was cut.", "rev-vdW-DF2": 0.85, "r²SCAN+rVV10": 0.83, "optB88-vdW": 0.97, "RPBE": 1.03}], "agreement": {"margin": 0.05, "all methods but RPBE": {"on_each_member's_sign": {"agree": 3, "disagree": 0}, "on_each_pair's_order": {"agree": 2, "disagree": 0, "too_close_to_tell": 1}}, "all methods": {"on_each_member's_sign": {"agree": 3, "disagree": 0}, "on_each_pair's_order": {"agree": 2, "disagree": 1}}, "r²SCAN+rVV10 against rev-vdW-DF2": {"on_each_member's_sign": {"agree": 3, "disagree": 0}, "on_each_pair's_order": {"agree": 3, "disagree": 0}, "mean_difference": 0.207, "mean_absolute_difference_as_percent_of_the_mean_size": 30.4, "mean_absolute_difference_in_changes_between_members_as_percent_of_their_mean_size": 54.2}, "optB88-vdW against rev-vdW-DF2": {"on_each_member's_sign": {"agree": 3, "disagree": 0}, "on_each_pair's_order": {"agree": 2, "disagree": 0, "too_close_to_tell": 1}, "mean_difference": 0.0167, "mean_absolute_difference_as_percent_of_the_mean_size": 8.8, "mean_absolute_difference_in_changes_between_members_as_percent_of_their_mean_size": 22.2}, "RPBE against rev-vdW-DF2": {"on_each_member's_sign": {"agree": 3, "disagree": 0}, "on_each_pair's_order": {"agree": 2, "disagree": 1}, "mean_difference": 0.07, "mean_absolute_difference_as_percent_of_the_mean_size": 20.7, "mean_absolute_difference_in_changes_between_members_as_percent_of_their_mean_size": 41.7}}}, {"quantity": "the barrier, as the rise from the reactants to the highest of them, the top and the products, in eV", "methods_and_checks": ["Plane-wave PAW DFT. rev-vdW-DF2 made the structures and vibrations, from starts that learned potentials proposed, and r²SCAN+rVV10, optB88-vdW and RPBE are single points on those structures. optB88-vdW is close kin to rev-vdW-DF2, so their agreement shows little, and RPBE has no dispersion, so it binds large fragments too weakly. A star marks what is adsorbed. Each fragment is alone in its cell on a clean face, where a film that grows is crowded and rough. Energies are electronic, with no zero-point energy unless they say so. Against 15 barriers of small molecules on Ru, Rh, Ir and NiAl, derived from measurements (three are those of functionals that match molecular beams, one of them RPBE), the mean absolute error was 0.41 eV (46% of the mean size) in rev-vdW-DF2, 0.50 (55%) in r²SCAN+rVV10, 0.35 (39%) in optB88-vdW and 0.16 (18%) in RPBE. On average rev-vdW-DF2 put the 7 from the gas 0.56 eV (77%) too low, the 5 splittings on the surface 0.29 eV (31%) too low and the 3 recombinations 0.28 eV (22%) too high. In rev-vdW-DF2, 29 differences between them of over 0.2 eV (0.87 on average) were 58% off, and 86% had the right sign. So rev-vdW-DF2 missed our pass mark (0.2 eV and 25%, with differences under 50% off and 85% right in sign). RPBE met it. Trends between faces are barely tested. No measured case had a halogen, a precursor or a large ligand, or was on Mo or a silicide. In all 26 whole reactions that were checked against tabulated enthalpies (of metal halides, carbonyls and RuO₄), all four methods put the way from the gaseous precursor to the film too far uphill, by a mean 1.6 to 1.9 eV a molecule (47% to 57% of the mean size). Their spread doesn't show this error, and how it's shared among the steps is unknown."], "members": [{"member": "η₂-CuAl(001)", "note": "On a rigid slab the saddle has no imaginary mode, so its lowest one is left out of the rates. ", "rev-vdW-DF2": 1.72, "r²SCAN+rVV10": 2.05, "optB88-vdW": 1.68, "RPBE": 1.43}, {"member": "θ-CuAl₂(001)", "note": "hfac* moves an atom of the slab by 0.89 Å, so it doesn't simply lie on the face as that was cut.", "rev-vdW-DF2": 0.81, "r²SCAN+rVV10": 0.89, "optB88-vdW": 0.83, "RPBE": 0.95}, {"member": "θ-CuAl₂(101)", "note": "hfac* moves an atom of the slab by 0.81 Å, so it doesn't simply lie on the face as that was cut. On a rigid slab the saddle has no imaginary mode, so its lowest one is left out of the rates.", "rev-vdW-DF2": 1.45, "r²SCAN+rVV10": 1.55, "optB88-vdW": 1.51, "RPBE": 1.39}], "agreement": {"margin": 0.05, "all methods but RPBE": {"on_each_member's_sign": {"agree": 3, "disagree": 0}, "on_each_pair's_order": {"agree": 3, "disagree": 0}}, "all methods": {"on_each_member's_sign": {"agree": 3, "disagree": 0}, "on_each_pair's_order": {"agree": 2, "disagree": 0, "too_close_to_tell": 1}}, "r²SCAN+rVV10 against rev-vdW-DF2": {"on_each_member's_sign": {"agree": 3, "disagree": 0}, "on_each_pair's_order": {"agree": 3, "disagree": 0}, "mean_difference": 0.17, "mean_absolute_difference_as_percent_of_the_mean_size": 12.8, "mean_absolute_difference_in_changes_between_members_as_percent_of_their_mean_size": 27.5}, "optB88-vdW against rev-vdW-DF2": {"on_each_member's_sign": {"agree": 3, "disagree": 0}, "on_each_pair's_order": {"agree": 3, "disagree": 0}, "mean_difference": 0.0133, "mean_absolute_difference_as_percent_of_the_mean_size": 3.0, "mean_absolute_difference_in_changes_between_members_as_percent_of_their_mean_size": 11.0}, "RPBE against rev-vdW-DF2": {"on_each_member's_sign": {"agree": 3, "disagree": 0}, "on_each_pair's_order": {"agree": 2, "disagree": 0, "too_close_to_tell": 1}, "mean_difference": -0.07, "mean_absolute_difference_as_percent_of_the_mean_size": 12.3, "mean_absolute_difference_in_changes_between_members_as_percent_of_their_mean_size": 47.3}}}]}